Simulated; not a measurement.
{"formula": "K2CoNpO6", "space_group": "I4/mmm", "property": "band gap", "method": {"name": "HSE06, without phonons or spin–orbit coupling, but for the values that name the coupling", "program": "dft", "known_error": "In our tests on 44 magnetic insulators of 3d metals, HSE06 missed the measured gap, mostly an edge of absorption, by 0.7 eV on average, and was usually too wide."}, "notes": ["Whether the gap is direct is judged in the zone of the magnetic cell, which is twice as large as the crystal's primitive cell and folds its bands.", "That is with the moments along c, and is only an estimate, since a magnet's band edges may be other states in the two methods.", "The remaining notes are on the crystal's structure and ground state.", "r²SCAN+U can choose the wrong magnetic order, or give one to a crystal that really has none."], "values": {"band_gap_eV": 2.24, "gap_type": "direct", "least_direct_gap_eV": 2.24, "band_gap_with_spin_orbit_eV": 2.16, "sizes_of_the_largest_moments_within_atomic_spheres_μB": {"Co": 1.73}}, "structure": {"cell": {"a": 5.545, "c": 9.338}, "sites": [["K", "4d", 0, 0.5, 0.25], ["Co", "2a", 0, 0, 0], ["Np", "2b", 0, 0, 0.5], ["O", "4e", 0, 0, 0.3007], ["O", "8h", 0.2337, 0.2337, 0]], "relaxed_in": "r²SCAN+U (U = 2.3 eV on Co)", "starting_structure": "a calculated one from the Alexandria database"}, "ground_state": {"method": "r²SCAN+U", "program": "dft", "energy_above_hull_meV_per_atom": 102, "band_gap_eV": 0.78, "band_gap_with_spin_orbit_eV": 0.7, "magnetic_order": "antiferromagnetic"}, "notes_on_the_results": {"notes": ["The gap with spin–orbit coupling is HSE06's, less the 0.08 eV that the coupling takes from the gap in r²SCAN+U on this structure."]}, "run_times": {"this_property": ["HSE06 single point (20 atoms, 32 k-points, spin-polarised): 3.4 min on 16 vCPUs (Intel Xeon)."]}}